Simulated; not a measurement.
{"formula": "CsYP2Se7", "space_group": "C2", "property": "orbital make-up of the electronic states", "method": {"name": "r²SCAN+rVV10, with Löwdin's projections of the states", "program": "our DFT code", "known_error": "In our tests on 61 crystals, our DFT code and VASP agreed within 0.05 eV on a centre and 1 point on a share nine times in ten, but another choice of orbitals often changes a share by 10 to 60% of itself, and typically moves a centre by 0.1 eV, or by 0.3 for an early metal's d and 0.7 for a metal's p."}, "notes": ["Our DFT code projects the states on free atoms' orbitals, made orthogonal by Löwdin's method, and our own script averages over energy, so counts and shares are approximate.", "A shell's centre is the mean energy of the middle 80% of its filled states, over all its element's atoms, and its marks are the means around their 10% and 90% points. Its count includes its share of the bonds, so a formally empty shell has one too.", "Energies are from the valence-band top, and states are counted down to −17 eV. A shell may have gaps between its marks, so its centre is a mean and needn't be a level. Weight in a distant band can pull a mark far out, and the centre too.", "The shares of the highest filled and the lowest empty state are means over any states that are degenerate with them. Those within 0.3 eV can differ, since a flatter band nearby can outweigh that state.", "The rest of the states lies in shells that aren't named, such as most elements' outer s, or in no orbital, as between the atoms. Most metals' empty p shells aren't projected on, so their neighbours' counts and shares take in part of that weight.", "The empty d shell of Cs isn't projected on, so the other atoms' shares take in part of that weight.", "The d shell of Y is wide enough to take in part of the neighbours' states, so its weight in the filled states can be too high.", "These states are calculated without spin–orbit coupling, which would split Cs 5p and Se 4p.", "The remaining notes are on the crystal's structure and ground state.", "The gap in r²SCAN+rVV10 is typically 20 to 30% too narrow, by our tests."], "caution": "The crystal's structure or ground state is in some doubt; see the notes after the results.", "values": {"filled_shells": {"Cs 5p": {"electrons_per_atom": 6.0, "centre_eV": -7.73, "lower_mark_eV": -7.9, "upper_mark_eV": -7.6}, "Y 4d": {"electrons_per_atom": 1.7, "centre_eV": null, "lower_mark_eV": null, "upper_mark_eV": -0.7}, "P 3p": {"electrons_per_atom": 2.9, "centre_eV": null, "lower_mark_eV": null, "upper_mark_eV": -3.7}, "Se 4p": {"electrons_per_atom": 4.5, "centre_eV": -1.99, "lower_mark_eV": -5.5, "upper_mark_eV": -0.4}}, "shares_within_0.3_eV_of_the_valence_band_top_percent": {"Se 4p": 95, "Y 4d": 2, "the rest": 2}, "shares_within_0.3_eV_of_the_conduction_band_bottom_percent": {"Se 4p": 45, "Y 4d": 20, "P 3p": 3, "the rest": 32}, "shares_of_the_highest_filled_state_percent": {"Se 4p": 97, "Y 4d": 1, "the rest": 1}, "shares_of_the_lowest_empty_state_percent": {"Se 4p": 41, "Y 4d": 22, "P 3p": 2, "the rest": 35}}, "structure": {"cell": {"a": 9.386, "b": 10.512, "c": 6.865, "beta": 99.85}, "sites": [["Cs", "2a", 0, 0, 0], ["Y", "2b", 0, 0.6137, 0.5], ["P", "4c", 0.1917, 0.2588, 0.5993], ["Se", "2b", 0, 0.1222, 0.5], ["Se", "4c", 0.1226, 0.4172, 0.7658], ["Se", "4c", 0.1645, 0.6412, 0.1895], ["Se", "4c", 0.2141, 0.7962, 0.6638]], "relaxed_in": "r²SCAN+rVV10", "starting_structure": "a calculated one from the Open Quantum Materials Database"}, "ground_state": {"method": "r²SCAN+rVV10", "program": "our DFT code", "energy_above_hull_meV_per_atom": 37, "magnetic_order": "none"}, "notes_on_the_results": {"notes": ["Part of Y 4d lies far down, among the s bands, which pull its lower mark down to −11.2 eV, and can pull its centre too, which comes out at −2.75 eV, so neither is given as a value.", "Part of P 3p lies far down, among the s bands, which pull its lower mark down to −12.8 eV, and can pull its centre too, which comes out at −6.43 eV, so neither is given as a value.", "The highest energy at which Cs 5p holds most of the states is −7.59 eV, and the next band begins 2.20 eV above that.", "The remaining notes are on the crystal's structure and ground state.", "The crystal's relaxation moved far from the starting structure."]}, "run_times": {"this_property": ["Our DFT code, r²SCAN+rVV10 single point with density of states (11 atoms, 4×4×4 k-mesh, 8×8×8 k-mesh for the density of states): 60 s on 16 vCPUs (Intel Xeon)."]}}